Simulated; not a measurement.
{"formula": "LaInWO6", "space_group": "P-31c", "property": "surface energy and band edges", "of": {"face": "(1 0 -1 0)", "termination": "In (out of InW), with 2 O at 0.23 Å, 2 O at 1.48 Å, W (out of InW) at 1.56 Å and 2 O at 2.97 Å beneath it as cut"}, "method": {"name": "r²SCAN on a slab, with HSE06 for the band edges that are marked so", "program": "dft", "known_error": "In our tests on ten faces, ionisation energies were on average 0.4 eV off in HSE06 and 0.8 in r²SCAN, and up to 1.1 and 1.7 too low (MgO), and seven faces' affinities 0.3 and 0.4 eV off on average, and up to 0.9 and 1.2; the surface energy is untested."}, "notes": ["The band edges are the crystal's own, and leave out the face's states in the gap.", "The cut isn't flat, but goes round some atoms.", "The cut breaks 7.3 In–O (2.15 Å) and 7.3 La–O (2.46 Å) bonds per nm², for the two new faces together.", "The slab is bare and stoichiometric. A learned potential (PET-OMat) chose its cut and starting positions, from which r²SCAN relaxed it, with its middle held. A reconstruction may have been missed.", "The values leave out spin–orbit coupling.", "The remaining notes are on the crystal's structure and ground state.", "In a wide-gap oxide of Ti, V, Nb, Ta, Mo or W, the gap in r²SCAN is typically 0 to 15% below the measured edge of absorption, by our tests."], "caution": "Some of these results are doubtful; see the notes after them.", "values": {"surface_energy_J_per_m2": 1.05, "ionisation_energy_eV": 6.04, "electron_affinity_eV": 2.9, "ionisation_energy_hse06_eV": 6.69, "electron_affinity_hse06_eV": 2.54, "gap_at_face_eV": 2.41, "filled_surface_states_above_valence_top_eV": 0.18, "empty_surface_states_below_conduction_bottom_eV": 0.55, "tensile_surface_stress_averaged_over_directions_N_per_m": 0.0, "outer_atoms_move_out_from_slab_middle_A": {"In": -0.24}}, "structure": {"cell": {"a": 5.408, "c": 10.158}, "sites": [["La", "2b", 0, 0, 0], ["In", "2c", "1/3", "2/3", 0.25], ["W", "2d", "2/3", "1/3", 0.25], ["O", "12i", 0.0318, 0.3835, 0.6419]], "relaxed_in": "r²SCAN", "starting_structure": "a calculated one from the Alexandria database", "slab": {"atoms": 90, "thickness_A": 23.4, "surface_cell": {"a": 5.41, "b": 10.16, "gamma": 90.0}}}, "ground_state": {"method": "r²SCAN", "program": "dft", "energy_above_hull_meV_per_atom": 97, "magnetic_order": "none"}, "notes_on_the_results": {"notes": ["Another cut of this face, which the learned potential puts about as low or lower, wasn't calculated to the end or failed a check."]}, "run_times": {"this_property": ["The learned potential PET-OMat, first guess at the structure, which DFT may not use (18 atoms): 7 s on 4 vCPUs (AMD EPYC).", "The learned potential PET-OMat, screening and relaxations of candidate slabs, 3 runs (at most 128 atoms): from 2.4 min (1 face) to 9.7 min (14 faces) on 16 vCPUs, summing to 15 min.", "r²SCAN relaxation in a fixed cell, 6 runs (6 k-points, cell with vacuum): from 37 s (54 atoms, 9 steps) to 2.4 min (72 atoms, 13 steps) on 16 vCPUs (Intel Xeon), summing to 7.0 min.", "r²SCAN single point, 9 runs: from 15 s (54 atoms, 6 k-points, cell with vacuum) to 64 s (90 atoms, 8 k-points, cell with vacuum) on 16 vCPUs, summing to 5.0 min.", "r²SCAN single point, 2 runs (18 atoms): 22 s (56 k-points) and 27 s (48 k-points) on 4 vCPUs (Intel Xeon).", "r²SCAN single point with band energies, 2 runs (90 atoms, 8 k-points, bands at 22 k-points, cell with vacuum): 98 s to 2.4 min each on 16 vCPUs (Intel Xeon).", "r²SCAN single point with band energies (18 atoms, 32 k-points, bands at 1 k-point): 12 s on 4 vCPUs (Intel Xeon).", "HSE06 single point with band energies (18 atoms, 32 k-points, bands at 1 k-point): 25 s on 16 vCPUs (AMD EPYC).", "HSE06 single point, 2 runs (54 atoms, cell with vacuum): 89 s (3 k-points) and 2.5 min (6 k-points) on 16 vCPUs (Intel Xeon).", "Together these used 9.6 vCPU-hours.", "These runs were for 4 cuts of its faces together."]}}